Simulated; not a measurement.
{"series": "On fluorides and fluorinated surfaces, Si(CH₃)₃(OCH₃) hands one OCH₃ to a metal atom, and leaves with one of the surface's halogen atoms", "what_changes": "the surface", "about": "These values are gathered from the members' own records, and the series may have further members that aren't given here. A pair of members is compared in the methods that have both. The methods disagree on it if two put it in opposite orders, each by more than any stated margin, and it's otherwise too close to tell if one is within that margin. Signs are counted likewise. A percentage is null where the mean size is within the margin. Agreement between methods doesn't show that they're right.", "quantities": [{"quantity": "the barrier from the lowest earlier minimum on the surface to the saddle, in eV", "methods_and_checks": [{"for": ["LiF(100)", "fluorinated wurtzite ZnO(10-10), with 11.9 F per nm²", "fluorinated α-Al₂O₃(0001), with 15.3 F per nm²"], "about": "A model of a step in thermal atomic layer etching. Materials and reagents are varied systematically, so this pair needn't be a known or workable etch. A star marks what is bound to the surface. Each gas is the one written molecule, though some would condense or form dimers, as those of Al and Ga do strongly. Plane-wave PAW DFT on slabs in the DFT code, with no zero-point terms. A learned potential proposed the structures, r²SCAN+rVV10 converged them, and any other method is a single point on those. This sort missed our check against the temperatures at which chlorosilanes begin to exchange Cl for F on fluoride powders, which tests only an order. Over 14 cases, the path's highest point over the free reagent in r²SCAN+rVV10 put 16 of 22 like pairs (73%) in the measured order, where the mark was 75% and chance gives 50%. No other reagent or sort of surface was tested. Si(CH₃)₄, which doesn't react, lay above SiCl₄ on 5 of the 5 fluorides that have both values, where the mark was 5 of 6. No single step's measured barrier was found. RPBE has no dispersion term, so can put a state that dispersion binds, as it does a large adsorbed molecule, far too high. The methods' agreement is therefore also counted without it. A search with twice the effort and another seed led DFT to a highest saddle or a product over 0.1 eV lower in 8 of 28 repeated cases (by up to 1.19 eV), and to another sort of outcome in 3. On bare oxides alone, it found a lower one in 4 of 7. "}, {"for": ["α-cristobalite SiO₂(101) with 4.9 F per nm²"], "about": "A model of a step in thermal atomic layer etching. Materials and reagents are varied systematically, so this pair needn't be a known or workable etch. A star marks what is bound to the surface. Each gas is the one written molecule, though some would condense or form dimers, as those of Al and Ga do strongly. Plane-wave PAW DFT on slabs in the DFT code, with no zero-point terms. A learned potential proposed the structures, r²SCAN+rVV10 converged them, and any other method is a single point on those. This sort missed our check against the temperatures at which chlorosilanes begin to exchange Cl for F on fluoride powders, which tests only an order. Over 14 cases, the path's highest point over the free reagent in r²SCAN+rVV10 put 16 of 22 like pairs (73%) in the measured order, where the mark was 75% and chance gives 50%. No other reagent or sort of surface was tested. Si(CH₃)₄, which doesn't react, lay above SiCl₄ on 5 of the 5 fluorides that have both values, where the mark was 5 of 6. No single step's measured barrier was found. RPBE has no dispersion term, so can put a state that dispersion binds, as it does a large adsorbed molecule, far too high. The methods' agreement is therefore also counted without it. A value “on a cluster” is a hybrid's on the slab, corrected to the named method on a cluster that is cut from it, and so isn't independent of that hybrid's. A search with twice the effort and another seed led DFT to a highest saddle or a product over 0.1 eV lower in 8 of 28 repeated cases (by up to 1.19 eV), and to another sort of outcome in 3. On bare oxides alone, it found a lower one in 4 of 7. "}], "members": [{"member": "LiF(100)", "note": "F* + Si(CH₃)₃(OCH₃) → OCH₃* + SiF(CH₃)₃. Si goes to a bridging F of the same Li atom. The path also pulls the metal atom from its site. In r²SCAN+rVV10 this path's own products lie 0.9 eV above the saddle. Its path ends far above the lowest product."}, {"member": "fluorinated wurtzite ZnO(10-10), with 11.9 F per nm²", "note": "F* + Si(CH₃)₃(OCH₃) → OCH₃* + SiF(CH₃)₃. Si goes to a bridging F of the same Zn atom. The path starts after a move of one of the surface's F, whose barrier is unknown. It's on the prepared surface, which can rebuild to a lower form. Its own record lists a doubt.", "r²SCAN+rVV10": 0.76, "HSE06-D3(BJ)": 0.66, "rev-vdW-DF2": 0.62, "RPBE": 0.47, "ωB97M-V": 0.76}, {"member": "fluorinated α-Al₂O₃(0001), with 15.3 F per nm²", "note": "F* + Si(CH₃)₃(OCH₃) → OCH₃* + SiF(CH₃)₃. Si goes to a bridging F of the same Al atom. The path also pulls the metal atom from its site. In r²SCAN+rVV10 this path's own products lie 0.4 eV above the saddle. Its path ends far above the lowest product."}, {"member": "α-cristobalite SiO₂(101) with 4.9 F per nm²", "note": "F* + Si(CH₃)₃(OCH₃) → OCH₃* + SiF(CH₃)₃. Si goes to a terminal F of the same Si atom. No path was converged up to one of its minima, so a higher saddle may lie there. Its own record lists a doubt.", "r²SCAN+rVV10": 1.13, "CCSD(T) on a cluster": 1.23, "HSE06-D3(BJ)": 1.23, "rev-vdW-DF2": 1.15, "RPBE": 1.66, "ωB97M-V": 1.1}], "agreement": {"margin": 0.03, "all methods but RPBE and CCSD(T) on a cluster": {"on_each_member's_sign": {"agree": 2, "disagree": 0}, "on_each_pair's_order": {"agree": 1, "disagree": 0}}, "all methods": {"on_each_member's_sign": {"agree": 2, "disagree": 0}, "on_each_pair's_order": {"agree": 1, "disagree": 0}}, "HSE06-D3(BJ) against r²SCAN+rVV10": {"on_each_member's_sign": {"agree": 2, "disagree": 0}, "on_each_pair's_order": {"agree": 1, "disagree": 0}, "mean_difference": 0.0, "mean_absolute_difference_as_percent_of_the_mean_size": 10.6, "mean_absolute_difference_in_changes_between_members_as_percent_of_their_mean_size": 54.1}, "rev-vdW-DF2 against r²SCAN+rVV10": {"on_each_member's_sign": {"agree": 2, "disagree": 0}, "on_each_pair's_order": {"agree": 1, "disagree": 0}, "mean_difference": -0.06, "mean_absolute_difference_as_percent_of_the_mean_size": 8.5, "mean_absolute_difference_in_changes_between_members_as_percent_of_their_mean_size": 43.2}, "ωB97M-V against r²SCAN+rVV10": {"on_each_member's_sign": {"agree": 2, "disagree": 0}, "on_each_pair's_order": {"agree": 1, "disagree": 0}, "mean_difference": -0.015, "mean_absolute_difference_as_percent_of_the_mean_size": 1.6, "mean_absolute_difference_in_changes_between_members_as_percent_of_their_mean_size": 8.1}, "RPBE against r²SCAN+rVV10": {"on_each_member's_sign": {"agree": 2, "disagree": 0}, "on_each_pair's_order": {"agree": 1, "disagree": 0}, "mean_difference": 0.12, "mean_absolute_difference_as_percent_of_the_mean_size": 43.4, "mean_absolute_difference_in_changes_between_members_as_percent_of_their_mean_size": 221.6}}}, {"quantity": "the largest rise on the whole way from the reactants to the products, any desorption included, in eV", "methods_and_checks": [{"for": ["LiF(100)", "fluorinated wurtzite ZnO(10-10), with 11.9 F per nm²", "fluorinated α-Al₂O₃(0001), with 15.3 F per nm²"], "about": "A model of a step in thermal atomic layer etching. Materials and reagents are varied systematically, so this pair needn't be a known or workable etch. A star marks what is bound to the surface. Each gas is the one written molecule, though some would condense or form dimers, as those of Al and Ga do strongly. Plane-wave PAW DFT on slabs in the DFT code, with no zero-point terms. A learned potential proposed the structures, r²SCAN+rVV10 converged them, and any other method is a single point on those. This sort missed our check against the temperatures at which chlorosilanes begin to exchange Cl for F on fluoride powders, which tests only an order. Over 14 cases, the path's highest point over the free reagent in r²SCAN+rVV10 put 16 of 22 like pairs (73%) in the measured order, where the mark was 75% and chance gives 50%. No other reagent or sort of surface was tested. Si(CH₃)₄, which doesn't react, lay above SiCl₄ on 5 of the 5 fluorides that have both values, where the mark was 5 of 6. No single step's measured barrier was found. RPBE has no dispersion term, so can put a state that dispersion binds, as it does a large adsorbed molecule, far too high. The methods' agreement is therefore also counted without it. A search with twice the effort and another seed led DFT to a highest saddle or a product over 0.1 eV lower in 8 of 28 repeated cases (by up to 1.19 eV), and to another sort of outcome in 3. On bare oxides alone, it found a lower one in 4 of 7. "}, {"for": ["α-cristobalite SiO₂(101) with 4.9 F per nm²"], "about": "A model of a step in thermal atomic layer etching. Materials and reagents are varied systematically, so this pair needn't be a known or workable etch. A star marks what is bound to the surface. Each gas is the one written molecule, though some would condense or form dimers, as those of Al and Ga do strongly. Plane-wave PAW DFT on slabs in the DFT code, with no zero-point terms. A learned potential proposed the structures, r²SCAN+rVV10 converged them, and any other method is a single point on those. This sort missed our check against the temperatures at which chlorosilanes begin to exchange Cl for F on fluoride powders, which tests only an order. Over 14 cases, the path's highest point over the free reagent in r²SCAN+rVV10 put 16 of 22 like pairs (73%) in the measured order, where the mark was 75% and chance gives 50%. No other reagent or sort of surface was tested. Si(CH₃)₄, which doesn't react, lay above SiCl₄ on 5 of the 5 fluorides that have both values, where the mark was 5 of 6. No single step's measured barrier was found. RPBE has no dispersion term, so can put a state that dispersion binds, as it does a large adsorbed molecule, far too high. The methods' agreement is therefore also counted without it. A value “on a cluster” is a hybrid's on the slab, corrected to the named method on a cluster that is cut from it, and so isn't independent of that hybrid's. A search with twice the effort and another seed led DFT to a highest saddle or a product over 0.1 eV lower in 8 of 28 repeated cases (by up to 1.19 eV), and to another sort of outcome in 3. On bare oxides alone, it found a lower one in 4 of 7. "}], "members": [{"member": "LiF(100)", "note": "F* + Si(CH₃)₃(OCH₃) → OCH₃* + SiF(CH₃)₃. Si goes to a bridging F of the same Li atom. The path also pulls the metal atom from its site. In r²SCAN+rVV10 this path's own products lie 0.9 eV above the saddle. Its path ends far above the lowest product."}, {"member": "fluorinated wurtzite ZnO(10-10), with 11.9 F per nm²", "note": "F* + Si(CH₃)₃(OCH₃) → OCH₃* + SiF(CH₃)₃. Si goes to a bridging F of the same Zn atom. The path starts after a move of one of the surface's F, whose barrier is unknown. It's on the prepared surface, which can rebuild to a lower form. Its own record lists a doubt.", "r²SCAN+rVV10": 0.76, "HSE06-D3(BJ)": 0.66, "rev-vdW-DF2": 0.62, "RPBE": 1.32, "ωB97M-V": 0.76}, {"member": "fluorinated α-Al₂O₃(0001), with 15.3 F per nm²", "note": "F* + Si(CH₃)₃(OCH₃) → OCH₃* + SiF(CH₃)₃. Si goes to a bridging F of the same Al atom. The path also pulls the metal atom from its site. In r²SCAN+rVV10 this path's own products lie 0.4 eV above the saddle. Its path ends far above the lowest product."}, {"member": "α-cristobalite SiO₂(101) with 4.9 F per nm²", "note": "F* + Si(CH₃)₃(OCH₃) → OCH₃* + SiF(CH₃)₃. Si goes to a terminal F of the same Si atom. No path was converged up to one of its minima, so a higher saddle may lie there. Its own record lists a doubt.", "r²SCAN+rVV10": 1.13, "CCSD(T) on a cluster": 1.23, "HSE06-D3(BJ)": 1.23, "rev-vdW-DF2": 1.15, "RPBE": 1.98, "ωB97M-V": 1.1}], "agreement": {"margin": 0.03, "all methods but RPBE and CCSD(T) on a cluster": {"on_each_member's_sign": {"agree": 2, "disagree": 0}, "on_each_pair's_order": {"agree": 1, "disagree": 0}}, "all methods": {"on_each_member's_sign": {"agree": 2, "disagree": 0}, "on_each_pair's_order": {"agree": 1, "disagree": 0}}, "HSE06-D3(BJ) against r²SCAN+rVV10": {"on_each_member's_sign": {"agree": 2, "disagree": 0}, "on_each_pair's_order": {"agree": 1, "disagree": 0}, "mean_difference": 0.0, "mean_absolute_difference_as_percent_of_the_mean_size": 10.6, "mean_absolute_difference_in_changes_between_members_as_percent_of_their_mean_size": 54.1}, "rev-vdW-DF2 against r²SCAN+rVV10": {"on_each_member's_sign": {"agree": 2, "disagree": 0}, "on_each_pair's_order": {"agree": 1, "disagree": 0}, "mean_difference": -0.06, "mean_absolute_difference_as_percent_of_the_mean_size": 8.5, "mean_absolute_difference_in_changes_between_members_as_percent_of_their_mean_size": 43.2}, "ωB97M-V against r²SCAN+rVV10": {"on_each_member's_sign": {"agree": 2, "disagree": 0}, "on_each_pair's_order": {"agree": 1, "disagree": 0}, "mean_difference": -0.015, "mean_absolute_difference_as_percent_of_the_mean_size": 1.6, "mean_absolute_difference_in_changes_between_members_as_percent_of_their_mean_size": 8.1}, "RPBE against r²SCAN+rVV10": {"on_each_member's_sign": {"agree": 2, "disagree": 0}, "on_each_pair's_order": {"agree": 1, "disagree": 0}, "mean_difference": 0.705, "mean_absolute_difference_as_percent_of_the_mean_size": 74.6, "mean_absolute_difference_in_changes_between_members_as_percent_of_their_mean_size": 78.4}}}, {"quantity": "the saddle's energy from the gas, in eV", "methods_and_checks": [{"for": ["LiF(100)", "fluorinated wurtzite ZnO(10-10), with 11.9 F per nm²", "fluorinated α-Al₂O₃(0001), with 15.3 F per nm²"], "about": "A model of a step in thermal atomic layer etching. Materials and reagents are varied systematically, so this pair needn't be a known or workable etch. A star marks what is bound to the surface. Each gas is the one written molecule, though some would condense or form dimers, as those of Al and Ga do strongly. Plane-wave PAW DFT on slabs in the DFT code, with no zero-point terms. A learned potential proposed the structures, r²SCAN+rVV10 converged them, and any other method is a single point on those. This sort missed our check against the temperatures at which chlorosilanes begin to exchange Cl for F on fluoride powders, which tests only an order. Over 14 cases, the path's highest point over the free reagent in r²SCAN+rVV10 put 16 of 22 like pairs (73%) in the measured order, where the mark was 75% and chance gives 50%. No other reagent or sort of surface was tested. Si(CH₃)₄, which doesn't react, lay above SiCl₄ on 5 of the 5 fluorides that have both values, where the mark was 5 of 6. No single step's measured barrier was found. RPBE has no dispersion term, so can put a state that dispersion binds, as it does a large adsorbed molecule, far too high. The methods' agreement is therefore also counted without it. A search with twice the effort and another seed led DFT to a highest saddle or a product over 0.1 eV lower in 8 of 28 repeated cases (by up to 1.19 eV), and to another sort of outcome in 3. On bare oxides alone, it found a lower one in 4 of 7. "}, {"for": ["α-cristobalite SiO₂(101) with 4.9 F per nm²"], "about": "A model of a step in thermal atomic layer etching. Materials and reagents are varied systematically, so this pair needn't be a known or workable etch. A star marks what is bound to the surface. Each gas is the one written molecule, though some would condense or form dimers, as those of Al and Ga do strongly. Plane-wave PAW DFT on slabs in the DFT code, with no zero-point terms. A learned potential proposed the structures, r²SCAN+rVV10 converged them, and any other method is a single point on those. This sort missed our check against the temperatures at which chlorosilanes begin to exchange Cl for F on fluoride powders, which tests only an order. Over 14 cases, the path's highest point over the free reagent in r²SCAN+rVV10 put 16 of 22 like pairs (73%) in the measured order, where the mark was 75% and chance gives 50%. No other reagent or sort of surface was tested. Si(CH₃)₄, which doesn't react, lay above SiCl₄ on 5 of the 5 fluorides that have both values, where the mark was 5 of 6. No single step's measured barrier was found. RPBE has no dispersion term, so can put a state that dispersion binds, as it does a large adsorbed molecule, far too high. The methods' agreement is therefore also counted without it. A value “on a cluster” is a hybrid's on the slab, corrected to the named method on a cluster that is cut from it, and so isn't independent of that hybrid's. A search with twice the effort and another seed led DFT to a highest saddle or a product over 0.1 eV lower in 8 of 28 repeated cases (by up to 1.19 eV), and to another sort of outcome in 3. On bare oxides alone, it found a lower one in 4 of 7. "}], "members": [{"member": "LiF(100)", "note": "F* + Si(CH₃)₃(OCH₃) → OCH₃* + SiF(CH₃)₃. Si goes to a bridging F of the same Li atom. The path also pulls the metal atom from its site. In r²SCAN+rVV10 this path's own products lie 0.9 eV above the saddle. Its path ends far above the lowest product."}, {"member": "fluorinated wurtzite ZnO(10-10), with 11.9 F per nm²", "note": "F* + Si(CH₃)₃(OCH₃) → OCH₃* + SiF(CH₃)₃. Si goes to a bridging F of the same Zn atom. The path starts after a move of one of the surface's F, whose barrier is unknown. It's on the prepared surface, which can rebuild to a lower form. Its own record lists a doubt.", "r²SCAN+rVV10": -0.29, "HSE06-D3(BJ)": -0.13, "rev-vdW-DF2": -0.05, "RPBE": 1.32, "ωB97M-V": -0.27}, {"member": "fluorinated α-Al₂O₃(0001), with 15.3 F per nm²", "note": "F* + Si(CH₃)₃(OCH₃) → OCH₃* + SiF(CH₃)₃. Si goes to a bridging F of the same Al atom. The path also pulls the metal atom from its site. In r²SCAN+rVV10 this path's own products lie 0.4 eV above the saddle. Its path ends far above the lowest product."}, {"member": "α-cristobalite SiO₂(101) with 4.9 F per nm²", "note": "F* + Si(CH₃)₃(OCH₃) → OCH₃* + SiF(CH₃)₃. Si goes to a terminal F of the same Si atom. No path was converged up to one of its minima, so a higher saddle may lie there. Its own record lists a doubt.", "r²SCAN+rVV10": 0.67, "CCSD(T) on a cluster": 0.76, "HSE06-D3(BJ)": 0.74, "rev-vdW-DF2": 0.77, "RPBE": 1.98, "ωB97M-V": 0.62}], "agreement": {"margin": 0.03, "all methods but RPBE and CCSD(T) on a cluster": {"on_each_member's_sign": {"agree": 2, "disagree": 0}, "on_each_pair's_order": {"agree": 1, "disagree": 0}}, "all methods": {"on_each_member's_sign": {"agree": 1, "disagree": 1}, "on_each_pair's_order": {"agree": 1, "disagree": 0}}, "HSE06-D3(BJ) against r²SCAN+rVV10": {"on_each_member's_sign": {"agree": 2, "disagree": 0}, "on_each_pair's_order": {"agree": 1, "disagree": 0}, "mean_difference": 0.115, "mean_absolute_difference_as_percent_of_the_mean_size": 24.0, "mean_absolute_difference_in_changes_between_members_as_percent_of_their_mean_size": 9.4}, "rev-vdW-DF2 against r²SCAN+rVV10": {"on_each_member's_sign": {"agree": 2, "disagree": 0}, "on_each_pair's_order": {"agree": 1, "disagree": 0}, "mean_difference": 0.17, "mean_absolute_difference_as_percent_of_the_mean_size": 35.4, "mean_absolute_difference_in_changes_between_members_as_percent_of_their_mean_size": 14.6}, "ωB97M-V against r²SCAN+rVV10": {"on_each_member's_sign": {"agree": 2, "disagree": 0}, "on_each_pair's_order": {"agree": 1, "disagree": 0}, "mean_difference": -0.015, "mean_absolute_difference_as_percent_of_the_mean_size": 7.3, "mean_absolute_difference_in_changes_between_members_as_percent_of_their_mean_size": 7.3}, "RPBE against r²SCAN+rVV10": {"on_each_member's_sign": {"agree": 1, "disagree": 1}, "on_each_pair's_order": {"agree": 1, "disagree": 0}, "mean_difference": 1.46, "mean_absolute_difference_as_percent_of_the_mean_size": 304.2, "mean_absolute_difference_in_changes_between_members_as_percent_of_their_mean_size": 31.3}}}, {"quantity": "the adsorption energy, in eV", "methods_and_checks": [{"for": ["LiF(100)", "fluorinated wurtzite ZnO(10-10), with 11.9 F per nm²", "fluorinated α-Al₂O₃(0001), with 15.3 F per nm²"], "about": "A model of a step in thermal atomic layer etching. Materials and reagents are varied systematically, so this pair needn't be a known or workable etch. A star marks what is bound to the surface. Each gas is the one written molecule, though some would condense or form dimers, as those of Al and Ga do strongly. Plane-wave PAW DFT on slabs in the DFT code, with no zero-point terms. A learned potential proposed the structures, r²SCAN+rVV10 converged them, and any other method is a single point on those. This sort missed our check against the temperatures at which chlorosilanes begin to exchange Cl for F on fluoride powders, which tests only an order. Over 14 cases, the path's highest point over the free reagent in r²SCAN+rVV10 put 16 of 22 like pairs (73%) in the measured order, where the mark was 75% and chance gives 50%. No other reagent or sort of surface was tested. Si(CH₃)₄, which doesn't react, lay above SiCl₄ on 5 of the 5 fluorides that have both values, where the mark was 5 of 6. No single step's measured barrier was found. RPBE has no dispersion term, so can put a state that dispersion binds, as it does a large adsorbed molecule, far too high. The methods' agreement is therefore also counted without it. A search with twice the effort and another seed led DFT to a highest saddle or a product over 0.1 eV lower in 8 of 28 repeated cases (by up to 1.19 eV), and to another sort of outcome in 3. On bare oxides alone, it found a lower one in 4 of 7. "}, {"for": ["α-cristobalite SiO₂(101) with 4.9 F per nm²"], "about": "A model of a step in thermal atomic layer etching. Materials and reagents are varied systematically, so this pair needn't be a known or workable etch. A star marks what is bound to the surface. Each gas is the one written molecule, though some would condense or form dimers, as those of Al and Ga do strongly. Plane-wave PAW DFT on slabs in the DFT code, with no zero-point terms. A learned potential proposed the structures, r²SCAN+rVV10 converged them, and any other method is a single point on those. This sort missed our check against the temperatures at which chlorosilanes begin to exchange Cl for F on fluoride powders, which tests only an order. Over 14 cases, the path's highest point over the free reagent in r²SCAN+rVV10 put 16 of 22 like pairs (73%) in the measured order, where the mark was 75% and chance gives 50%. No other reagent or sort of surface was tested. Si(CH₃)₄, which doesn't react, lay above SiCl₄ on 5 of the 5 fluorides that have both values, where the mark was 5 of 6. No single step's measured barrier was found. RPBE has no dispersion term, so can put a state that dispersion binds, as it does a large adsorbed molecule, far too high. The methods' agreement is therefore also counted without it. A value “on a cluster” is a hybrid's on the slab, corrected to the named method on a cluster that is cut from it, and so isn't independent of that hybrid's. A search with twice the effort and another seed led DFT to a highest saddle or a product over 0.1 eV lower in 8 of 28 repeated cases (by up to 1.19 eV), and to another sort of outcome in 3. On bare oxides alone, it found a lower one in 4 of 7. "}], "members": [{"member": "LiF(100)", "note": "F* + Si(CH₃)₃(OCH₃) → OCH₃* + SiF(CH₃)₃. Its own record lists a doubt.", "r²SCAN+rVV10": -0.57, "HSE06-D3(BJ)": -0.77, "rev-vdW-DF2": -0.44, "RPBE": 0.3, "ωB97M-V": -0.56}, {"member": "fluorinated wurtzite ZnO(10-10), with 11.9 F per nm²", "note": "F* + Si(CH₃)₃(OCH₃) → OCH₃* + SiF(CH₃)₃. It's on the prepared surface, which can rebuild to a lower form. Its own record lists a doubt.", "r²SCAN+rVV10": -1.04, "HSE06-D3(BJ)": -0.78, "rev-vdW-DF2": -0.67, "RPBE": 0.85, "ωB97M-V": -1.03}, {"member": "fluorinated α-Al₂O₃(0001), with 15.3 F per nm²", "note": "F* + Si(CH₃)₃(OCH₃) → OCH₃* + SiF(CH₃)₃. Its own record lists a doubt.", "r²SCAN+rVV10": -0.42, "HSE06-D3(BJ)": -0.5, "rev-vdW-DF2": -0.35, "RPBE": 0.26, "ωB97M-V": -0.45}, {"member": "α-cristobalite SiO₂(101) with 4.9 F per nm²", "note": "F* + Si(CH₃)₃(OCH₃) → OCH₃* + SiF(CH₃)₃. Its own record lists a doubt.", "r²SCAN+rVV10": -0.46, "CCSD(T) on a cluster": -0.47, "HSE06-D3(BJ)": -0.49, "rev-vdW-DF2": -0.38, "RPBE": 0.32, "ωB97M-V": -0.48}], "agreement": {"margin": 0.03, "all methods but RPBE and CCSD(T) on a cluster": {"on_each_member's_sign": {"agree": 4, "disagree": 0}, "on_each_pair's_order": {"agree": 4, "disagree": 0, "too_close_to_tell": 2}}, "all methods": {"on_each_member's_sign": {"agree": 0, "disagree": 4}, "on_each_pair's_order": {"agree": 0, "disagree": 5, "too_close_to_tell": 1}}, "HSE06-D3(BJ) against r²SCAN+rVV10": {"on_each_member's_sign": {"agree": 4, "disagree": 0}, "on_each_pair's_order": {"agree": 4, "disagree": 0, "too_close_to_tell": 2}, "mean_difference": -0.0125, "mean_absolute_difference_as_percent_of_the_mean_size": 22.9, "mean_absolute_difference_in_changes_between_members_as_percent_of_their_mean_size": 72.6}, "rev-vdW-DF2 against r²SCAN+rVV10": {"on_each_member's_sign": {"agree": 4, "disagree": 0}, "on_each_pair's_order": {"agree": 5, "disagree": 0, "too_close_to_tell": 1}, "mean_difference": 0.162, "mean_absolute_difference_as_percent_of_the_mean_size": 26.1, "mean_absolute_difference_in_changes_between_members_as_percent_of_their_mean_size": 48.2}, "ωB97M-V against r²SCAN+rVV10": {"on_each_member's_sign": {"agree": 4, "disagree": 0}, "on_each_pair's_order": {"agree": 5, "disagree": 0, "too_close_to_tell": 1}, "mean_difference": -0.0075, "mean_absolute_difference_as_percent_of_the_mean_size": 2.8, "mean_absolute_difference_in_changes_between_members_as_percent_of_their_mean_size": 7.6}, "RPBE against r²SCAN+rVV10": {"on_each_member's_sign": {"agree": 0, "disagree": 4}, "on_each_pair's_order": {"agree": 0, "disagree": 5, "too_close_to_tell": 1}, "mean_difference": 1.05, "mean_absolute_difference_as_percent_of_the_mean_size": 169.5, "mean_absolute_difference_in_changes_between_members_as_percent_of_their_mean_size": 188.8}}}, {"quantity": "the reaction energy, in eV", "methods_and_checks": [{"for": ["LiF(100)", "fluorinated wurtzite ZnO(10-10), with 11.9 F per nm²", "fluorinated α-Al₂O₃(0001), with 15.3 F per nm²"], "about": "A model of a step in thermal atomic layer etching. Materials and reagents are varied systematically, so this pair needn't be a known or workable etch. A star marks what is bound to the surface. Each gas is the one written molecule, though some would condense or form dimers, as those of Al and Ga do strongly. Plane-wave PAW DFT on slabs in the DFT code, with no zero-point terms. A learned potential proposed the structures, r²SCAN+rVV10 converged them, and any other method is a single point on those. This sort missed our check against the temperatures at which chlorosilanes begin to exchange Cl for F on fluoride powders, which tests only an order. Over 14 cases, the path's highest point over the free reagent in r²SCAN+rVV10 put 16 of 22 like pairs (73%) in the measured order, where the mark was 75% and chance gives 50%. No other reagent or sort of surface was tested. Si(CH₃)₄, which doesn't react, lay above SiCl₄ on 5 of the 5 fluorides that have both values, where the mark was 5 of 6. No single step's measured barrier was found. RPBE has no dispersion term, so can put a state that dispersion binds, as it does a large adsorbed molecule, far too high. The methods' agreement is therefore also counted without it. A search with twice the effort and another seed led DFT to a highest saddle or a product over 0.1 eV lower in 8 of 28 repeated cases (by up to 1.19 eV), and to another sort of outcome in 3. On bare oxides alone, it found a lower one in 4 of 7. "}, {"for": ["α-cristobalite SiO₂(101) with 4.9 F per nm²"], "about": "A model of a step in thermal atomic layer etching. Materials and reagents are varied systematically, so this pair needn't be a known or workable etch. A star marks what is bound to the surface. Each gas is the one written molecule, though some would condense or form dimers, as those of Al and Ga do strongly. Plane-wave PAW DFT on slabs in the DFT code, with no zero-point terms. A learned potential proposed the structures, r²SCAN+rVV10 converged them, and any other method is a single point on those. This sort missed our check against the temperatures at which chlorosilanes begin to exchange Cl for F on fluoride powders, which tests only an order. Over 14 cases, the path's highest point over the free reagent in r²SCAN+rVV10 put 16 of 22 like pairs (73%) in the measured order, where the mark was 75% and chance gives 50%. No other reagent or sort of surface was tested. Si(CH₃)₄, which doesn't react, lay above SiCl₄ on 5 of the 5 fluorides that have both values, where the mark was 5 of 6. No single step's measured barrier was found. RPBE has no dispersion term, so can put a state that dispersion binds, as it does a large adsorbed molecule, far too high. The methods' agreement is therefore also counted without it. A value “on a cluster” is a hybrid's on the slab, corrected to the named method on a cluster that is cut from it, and so isn't independent of that hybrid's. A search with twice the effort and another seed led DFT to a highest saddle or a product over 0.1 eV lower in 8 of 28 repeated cases (by up to 1.19 eV), and to another sort of outcome in 3. On bare oxides alone, it found a lower one in 4 of 7. "}], "members": [{"member": "LiF(100)", "note": "F* + Si(CH₃)₃(OCH₃) → OCH₃* + SiF(CH₃)₃. The surface after is in the lowest form that was found with the ligand on that atom, and not the path's own. Its own record lists a doubt.", "r²SCAN+rVV10": 0.47, "rev-vdW-DF2": 0.51, "RPBE": 0.65, "HSE06-D3(BJ)": 0.38, "ωB97M-V": 0.49}, {"member": "fluorinated wurtzite ZnO(10-10), with 11.9 F per nm²", "note": "F* + Si(CH₃)₃(OCH₃) → OCH₃* + SiF(CH₃)₃. It's on the prepared surface, which can rebuild to a lower form. The surface after is in the lowest form that was found with the ligand on that atom, and not the path's own. Its own record lists a doubt.", "r²SCAN+rVV10": -0.58, "rev-vdW-DF2": -0.59, "RPBE": -0.42, "HSE06-D3(BJ)": -0.57, "ωB97M-V": -0.58}, {"member": "fluorinated α-Al₂O₃(0001), with 15.3 F per nm²", "note": "F* + Si(CH₃)₃(OCH₃) → OCH₃* + SiF(CH₃)₃. The surface after is in the lowest form that was found with the ligand on that atom, and not the path's own. Its own record lists a doubt.", "r²SCAN+rVV10": -0.38, "rev-vdW-DF2": -0.38, "RPBE": -0.13, "HSE06-D3(BJ)": -0.43, "ωB97M-V": -0.44}, {"member": "α-cristobalite SiO₂(101) with 4.9 F per nm²", "note": "F* + Si(CH₃)₃(OCH₃) → OCH₃* + SiF(CH₃)₃. Its own record lists a doubt.", "r²SCAN+rVV10": -0.27, "CCSD(T) on a cluster": -0.26, "HSE06-D3(BJ)": -0.29, "rev-vdW-DF2": -0.27, "RPBE": -0.19, "ωB97M-V": -0.29}], "agreement": {"margin": 0.03, "all methods but RPBE and CCSD(T) on a cluster": {"on_each_member's_sign": {"agree": 4, "disagree": 0}, "on_each_pair's_order": {"agree": 6, "disagree": 0}}, "all methods": {"on_each_member's_sign": {"agree": 4, "disagree": 0}, "on_each_pair's_order": {"agree": 5, "disagree": 1}}, "rev-vdW-DF2 against r²SCAN+rVV10": {"on_each_member's_sign": {"agree": 4, "disagree": 0}, "on_each_pair's_order": {"agree": 6, "disagree": 0}, "mean_difference": 0.0075, "mean_absolute_difference_as_percent_of_the_mean_size": 2.9, "mean_absolute_difference_in_changes_between_members_as_percent_of_their_mean_size": 4.6}, "HSE06-D3(BJ) against r²SCAN+rVV10": {"on_each_member's_sign": {"agree": 4, "disagree": 0}, "on_each_pair's_order": {"agree": 6, "disagree": 0}, "mean_difference": -0.0375, "mean_absolute_difference_as_percent_of_the_mean_size": 10.0, "mean_absolute_difference_in_changes_between_members_as_percent_of_their_mean_size": 10.1}, "ωB97M-V against r²SCAN+rVV10": {"on_each_member's_sign": {"agree": 4, "disagree": 0}, "on_each_pair's_order": {"agree": 6, "disagree": 0}, "mean_difference": -0.015, "mean_absolute_difference_as_percent_of_the_mean_size": 5.9, "mean_absolute_difference_in_changes_between_members_as_percent_of_their_mean_size": 8.0}, "RPBE against r²SCAN+rVV10": {"on_each_member's_sign": {"agree": 4, "disagree": 0}, "on_each_pair's_order": {"agree": 5, "disagree": 1}, "mean_difference": 0.168, "mean_absolute_difference_as_percent_of_the_mean_size": 39.4, "mean_absolute_difference_in_changes_between_members_as_percent_of_their_mean_size": 16.3}}}]}